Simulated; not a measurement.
{"formula": "Cs3AgMg2Br9", "space_group": "P-3m1", "property": "band gap", "method": {"name": "HSE06, without phonons or spin–orbit coupling", "program": "dft", "known_error": "In our tests HSE06 and r²SCAN disagreed on which magnets are half-metals, as on Co₂MnSi and Co₂FeSi, and we have no test of one spin's gap against measurement."}, "notes": ["HSE06 exaggerates a metal's splitting of the spins, and can make a half-metal of one that really has no such gap, or no moments.", "The calculation keeps the crystal's symmetry, so it could miss a gap that needs orbitals or charges to order, or atoms to pair.", "The remaining notes are on the crystal's structure and ground state.", "Without a U, r²SCAN+rVV10 can turn an insulating oxide or halide with moments into a metal.", "r²SCAN+rVV10 can give a metal moments that are too large, or that the real one lacks, and can choose the wrong order."], "caution": "The crystal's structure or ground state is in some doubt; see the notes after the results.", "structure": {"cell": {"a": 7.578, "c": 9.361}, "sites": [["Cs", "1a", 0, 0, 0], ["Cs", "2d", "1/3", "2/3", 0.3359], ["Ag", "1b", 0, 0, 0.5], ["Mg", "2d", "1/3", "2/3", 0.8391], ["Br", "3e", 0.5, 0, 0], ["Br", "6i", 0.1703, 0.8297, 0.668]], "relaxed_in": "r²SCAN+rVV10", "starting_structure": "a calculated one from the Alexandria database"}, "values": {"band_gap_eV": 0.0, "gap_of_one_spin_eV": 3.83, "sizes_of_the_largest_moments_within_atomic_spheres_μB": {"Ag": 0.25}}, "ground_state": {"method": "r²SCAN+rVV10", "program": "dft", "energy_above_hull_meV_per_atom": 60, "band_gap_eV": 0.0, "magnetic_order": "ferromagnetic", "kind_of_order_is_decided_in_this_method": false}, "notes_on_the_results": {"notes": ["It is a half-metal in HSE06: the majority spin has a gap of 3.83 eV, with the Fermi level about 0.4 eV above the gap's lower edge.", "In r²SCAN+rVV10 it is a half-metal too.", "The remaining notes are on the crystal's structure and ground state.", "The magnetic order is undecided, since the lowest states are too close to rank with confidence. The spins lie 7.6 Å or more apart and hardly couple, so they would be paramagnetic at all but the lowest temperatures.", "The Ag ions lie on a symmetry axis and, by a rough count from the net moment, may have their d level partly filled. Uniform strains that split it led to no clearly lower state, but no run started from a Jahn–Teller distortion that alternates from ion to ion. So r²SCAN+rVV10 could have missed a gap that needs such a distortion, or an order of the orbitals or charges.", "The ground state's Fermi level lies about 0.2 eV below a gap of about 3.0 eV, with 1 hole between them for every 15 atoms."]}, "run_times": {"this_property": ["HSE06 single point with band energies (15 atoms, 36 k-points, bands at 5 k-points, spin-polarised): 2.7 min on 16 vCPUs (Intel Xeon).", "PBEsol+U single point (15 atoms, 9 k-points, spin-polarised): 10 s on 4 vCPUs (Intel Xeon).", "HSE06 single point (15 atoms, 36 k-points, spin-polarised): 1.9 min on 16 vCPUs (Intel Xeon).", "Together these used 75 vCPU-minutes."]}}